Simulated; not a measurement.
{"formula": "Ba3SrSn2", "space_group": "Ibam", "property": "elastic stiffness", "method": {"name": "r²SCAN, from the stresses under strains of about 1% with the atoms relaxed, at 0 K", "program": "dft", "known_error": "In our tests of r²SCAN on semiconductors and insulators without moments, the bulk modulus was typically 6% from the measured one (167 crystals), and the shear modulus 4%, mostly too high (57). The strained cells have tetrahedra with Blöchl's correction."}, "notes": ["The constants are the independent ones, in Voigt's notation, with x along a and y in the plane of a and b.", "The first three moduli are a polycrystal's, as Hill's means of Reuss's and Voigt's bounds, and they give the sound speeds and the Debye temperature. The hydrostatic bulk modulus is a single crystal's, in the limit of zero pressure. The minimum conductivity is Cahill's estimate of what vibrations alone would carry in the same solid fully disordered, at high temperature, and isn't the crystal's.", "An elastically stable crystal can still have unstable vibrations.", "The values leave out spin–orbit coupling.", "The remaining notes are on the crystal's structure and ground state.", "The ground state's two gaps alone don't show whether spin–orbit coupling has inverted the bands."], "caution": "The crystal's structure or ground state is in some doubt; see the notes after the results.", "structure": {"cell": {"a": 7.853, "b": 17.577, "c": 7.721}, "sites": [["Ba", "4a", 0, 0, 0.25], ["Ba", "8j", 0.2313, 0.3152, 0], ["Sr", "4b", 0.5, 0, 0.25], ["Sn", "8j", 0.2376, 0.6201, 0]], "relaxed_in": "r²SCAN", "starting_structure": "a calculated one from the Alexandria database"}, "values": {"bulk_modulus_GPa": 19.8, "shear_modulus_GPa": 11.6, "young_modulus_GPa": 29.2, "poisson_ratio": 0.25, "elastically_stable": true, "elastic_constants_GPa": {"C11": 26.6, "C12": 16.0, "C13": 8.0, "C22": 44.8, "C23": 16.5, "C33": 35.2, "C44": 10.1, "C55": 17.2, "C66": 10.7}, "density_g_per_cm3": 4.59, "hydrostatic_bulk_modulus_GPa": 18.8, "bulk_modulus_bounds_GPa": [18.8, 20.8], "shear_modulus_bounds_GPa": [11.3, 12.0], "universal_anisotropy_index": 0.44, "bulk_over_shear_modulus": 1.7, "young_moduli_along_x_y_z_GPa": [20.7, 31.0, 28.9], "linear_compressibilities_along_x_y_z_per_TPa": [28.8, 4.81, 19.6], "longitudinal_sound_speed_km_per_s": 2.77, "transverse_sound_speed_km_per_s": 1.59, "mean_sound_speed_km_per_s": 1.77, "debye_temperature_K": 149, "minimum_lattice_thermal_conductivity_W_per_m_K": 0.26}, "ground_state": {"method": "r²SCAN", "program": "dft", "energy_above_hull_meV_per_atom": 66, "magnetic_order": "none"}, "notes_on_the_results": {"notes": ["The remaining notes are on the crystal's structure and ground state.", "In r²SCAN, a gap as narrow as this crystal's is often half the real one, or less."]}, "run_times": {"this_property": ["r²SCAN relaxation in a fixed cell for the elastic constants, 7 runs (12 atoms, 9×9×9 k-mesh): from 26 s (1 step) to 1.8 min (5 steps) on 16 vCPUs (AMD EPYC), summing to 8.5 min.", "r²SCAN single point for the elastic constants (12 atoms, 9×9×9 k-mesh): 20 s on 16 vCPUs (AMD EPYC).", "Together these used 2.4 vCPU-hours."]}}